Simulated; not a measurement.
{"formula": "YPd4Sn3", "space_group": "Pm", "property": "electric field gradients and quadrupole couplings", "method": {"name": "r²SCAN", "program": "our DFT code", "known_error": "In our tests on 74 crystals, 83 quadrupole couplings of various elements lay typically 10% from the measured ones, and within 25% four times in five, though small ones can be far off."}, "notes": ["The gradients are for atoms at rest. Vzz is the tensor's principal value of largest size. A coupling is the size of eQVzz/h, for the isotope's tabulated quadrupole moment Q (Stone, IAEA, INDC(NDS)-0833, 2021). A site's number counts its element's sites in the structure's order.", "Spin–orbit coupling is left out, which can move the gradients at and beside Sn. In our tests it moved some heavy elements' by next to nothing, and Bi's in Bi₂Se₃ by over half."], "caution": "Some of these results are doubtful; see the notes after them.", "structure": {"cell": {"a": 5.553, "b": 4.437, "c": 6.31, "beta": 93.31}, "sites": [["Y", "1a", 0, 0, 0], ["Pd", "1a", 0.3507, 0, 0.6459], ["Pd", "1a", 0.4882, 0, 0.1637], ["Pd", "1b", 0.0143, 0.5, 0.6941], ["Pd", "1b", 0.8018, 0.5, 0.2454], ["Sn", "1a", 0.8145, 0, 0.5062], ["Sn", "1b", 0.2878, 0.5, 0.3434], ["Sn", "1b", 0.5319, 0.5, 0.8638]], "relaxed_in": "r²SCAN", "starting_structure": "a calculated one from the Open Quantum Materials Database"}, "values": {"sites": {"Y": {"Vzz_1e21_V_per_m2": -5.03, "asymmetry": 0.95}, "Pd1": {"Vzz_1e21_V_per_m2": 2.44, "asymmetry": 0.73, "Vzz_axis": "at 55° to its shortest bond (to Sn)", "isotope": "105Pd", "quadrupole_coupling_size_MHz": 38.9, "highest_NQR_line_MHz": 10.8}, "Pd2": {"Vzz_1e21_V_per_m2": -3.01, "asymmetry": 0.81, "Vzz_axis": "along b", "isotope": "105Pd", "quadrupole_coupling_size_MHz": 48.1, "highest_NQR_line_MHz": 13.1}, "Pd3": {"Vzz_1e21_V_per_m2": 4.17, "asymmetry": 0.53, "Vzz_axis": "along c", "isotope": "105Pd", "quadrupole_coupling_size_MHz": 66.5, "highest_NQR_line_MHz": 19.0}, "Pd4": {"Vzz_1e21_V_per_m2": 6.88, "asymmetry": 0.74, "Vzz_axis": "at 74° to its shortest bond (to Sn)", "isotope": "105Pd", "quadrupole_coupling_size_MHz": 110, "highest_NQR_line_MHz": 30.3}, "Sn1": {"Vzz_1e21_V_per_m2": -14.9, "asymmetry": 0.89}, "Sn2": {"Vzz_1e21_V_per_m2": -7.9, "asymmetry": 0.98}, "Sn3": {"Vzz_1e21_V_per_m2": 14.0, "asymmetry": 0.1}}}, "ground_state": {"method": "r²SCAN", "program": "our DFT code", "energy_above_hull_meV_per_atom": 66, "magnetic_order": "none"}, "notes_on_the_results": {"notes": ["By Löwdin's projections, Pd2's d orbitals hold 9.35 electrons, and dxy + dx²−y² − (dxz + dyz)/2 − dz² is +0.02, with z along the axis of Vzz; Pd3's d orbitals hold 9.36 electrons, and dxy + dx²−y² − (dxz + dyz)/2 − dz² is −0.02, with z along the axis of Vzz; Pd4's d orbitals hold 9.37 electrons, and dxy + dx²−y² − (dxz + dyz)/2 − dz² is −0.04, with z along the axis of Vzz. These counts move charge from anions to cations, so they compare only between sites with like neighbours, and to about 0.03 electron. A positive imbalance makes Vzz more positive, but uneven p orbitals, which aren't counted, often outweigh it.", "The gradient at Pd1, Pd2, Pd3 and Pd4 is what is left of large parts that cancel. In our repeats of gradients over 0.3 × 10²¹ V/m² that passed our other checks, our DFT code's and VASP's sizes differed by over a quarter at 3 of 36 sites of Pd and 12 of 55 of Pt.", "At Y, Sn1, Sn2 and Sn3, a coarser mesh of k-points may change the gradient by up to a quarter, or by 0.04 × 10²¹ V/m² where it is small.", "Where the asymmetry is near 1, Vzz's sign and axis say little."]}, "run_times": {"this_property": ["Our DFT code, r²SCAN single point with electric field gradients, 2 runs (8 atoms): 31 s (1,200 k-points) and 62 s (2,520 k-points) on 16 vCPUs (AMD EPYC).", "Our DFT code, r²SCAN single point (8 atoms, 576 k-points): 31 s on 16 vCPUs (AMD EPYC).", "Together these used 33 vCPU-minutes."]}}